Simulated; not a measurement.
{"series": "Responses to fields and strains: Fluorite oxides with 2 La on cation sites and 1 anion vacancy, in a cell of 32 formula units, as a (001) film at -1% strain", "what_changes": "the host", "about": "These values are gathered from the members' own records, and the series may have further members that aren't given here. A pair of members is compared in the methods that have both. The methods disagree on it if two put it in opposite orders, each by more than any stated margin, and it's otherwise too close to tell if one is within that margin. Signs are counted likewise. A percentage is null where the mean size is within the margin. Agreement between methods doesn't show that they're right.", "quantities": [{"quantity": "the polar phase's static permittivity normal to the film", "methods_and_checks": ["DFT, for one domain at 0 K, from structures that the learned potential PET-MAD proposed. Each functional has its own relaxations. Against measurements, the static permittivity of stress-free cells in r²SCAN+rVV10 had errors of −31 to +145% (8 values) in HfO2 and its alloys and −11 to +27% (6 values) in ZrO2 and its alloys."], "members": [{"member": "Hf0.5Zr0.5O2", "r²SCAN+rVV10": 25.6, "r²SCAN": 26.1, "PBEsol": 26.3, "LDA": 25.0}, {"member": "HfO2", "r²SCAN+rVV10": 22.7, "r²SCAN": 23.2, "PBEsol": 23.6, "LDA": 22.4}, {"member": "ZrO2", "r²SCAN+rVV10": 28.9, "r²SCAN": 29.4, "PBEsol": 29.6, "LDA": 28.5}], "agreement": {"margin": 0.3, "all methods": {"on_each_member's_sign": {"agree": 3, "disagree": 0}, "on_each_pair's_order": {"agree": 3, "disagree": 0}}, "r²SCAN against r²SCAN+rVV10": {"on_each_member's_sign": {"agree": 3, "disagree": 0}, "on_each_pair's_order": {"agree": 3, "disagree": 0}, "mean_difference": 0.5, "mean_absolute_difference_as_percent_of_the_mean_size": 1.9, "mean_absolute_difference_in_changes_between_members_as_percent_of_their_mean_size": 0.0}, "PBEsol against r²SCAN+rVV10": {"on_each_member's_sign": {"agree": 3, "disagree": 0}, "on_each_pair's_order": {"agree": 3, "disagree": 0}, "mean_difference": 0.767, "mean_absolute_difference_as_percent_of_the_mean_size": 3.0, "mean_absolute_difference_in_changes_between_members_as_percent_of_their_mean_size": 3.2}, "LDA against r²SCAN+rVV10": {"on_each_member's_sign": {"agree": 3, "disagree": 0}, "on_each_pair's_order": {"agree": 3, "disagree": 0}, "mean_difference": -0.433, "mean_absolute_difference_as_percent_of_the_mean_size": 1.7, "mean_absolute_difference_in_changes_between_members_as_percent_of_their_mean_size": 4.8}}}, {"quantity": "the polar phase's e33, in C/m²", "methods_and_checks": ["DFT, for one domain at 0 K, from structures that the learned potential PET-MAD proposed. Each functional has its own relaxations. Signs are for an axis along the polarisation, as counted from the fluorite structure. This quantity wasn't checked against measurements in HfO2 or ZrO2."], "members": [{"member": "Hf0.5Zr0.5O2", "r²SCAN+rVV10": -1.25, "r²SCAN": -1.08, "PBEsol": -1.2, "LDA": -1.45}, {"member": "HfO2", "r²SCAN+rVV10": -1.18, "r²SCAN": -1.04, "PBEsol": -1.14, "LDA": -1.31}, {"member": "ZrO2", "r²SCAN+rVV10": -1.39, "r²SCAN": -1.18, "PBEsol": -1.32, "LDA": -1.63}], "agreement": {"margin": 0.015, "all methods": {"on_each_member's_sign": {"agree": 3, "disagree": 0}, "on_each_pair's_order": {"agree": 3, "disagree": 0}}, "r²SCAN against r²SCAN+rVV10": {"on_each_member's_sign": {"agree": 3, "disagree": 0}, "on_each_pair's_order": {"agree": 3, "disagree": 0}, "mean_difference": 0.173, "mean_absolute_difference_as_percent_of_the_mean_size": 13.6, "mean_absolute_difference_in_changes_between_members_as_percent_of_their_mean_size": 33.3}, "PBEsol against r²SCAN+rVV10": {"on_each_member's_sign": {"agree": 3, "disagree": 0}, "on_each_pair's_order": {"agree": 3, "disagree": 0}, "mean_difference": 0.0533, "mean_absolute_difference_as_percent_of_the_mean_size": 4.2, "mean_absolute_difference_in_changes_between_members_as_percent_of_their_mean_size": 14.3}, "LDA against r²SCAN+rVV10": {"on_each_member's_sign": {"agree": 3, "disagree": 0}, "on_each_pair's_order": {"agree": 3, "disagree": 0}, "mean_difference": -0.19, "mean_absolute_difference_as_percent_of_the_mean_size": 14.9, "mean_absolute_difference_in_changes_between_members_as_percent_of_their_mean_size": 52.4}}}, {"quantity": "the polar phase's d33 with its plane clamped, in pm/V", "methods_and_checks": ["DFT, for one domain at 0 K, from structures that the learned potential PET-MAD proposed. Each functional has its own relaxations. Signs are for an axis along the polarisation, as counted from the fluorite structure. This quantity wasn't checked against measurements in HfO2 or ZrO2."], "members": [{"member": "Hf0.5Zr0.5O2", "r²SCAN+rVV10": -3.45, "r²SCAN": -2.96, "PBEsol": -3.41, "LDA": -3.96}, {"member": "HfO2", "r²SCAN+rVV10": -3.08, "r²SCAN": -2.71, "PBEsol": -3.08, "LDA": -3.42}, {"member": "ZrO2", "r²SCAN+rVV10": -3.94, "r²SCAN": -3.29, "PBEsol": -3.8, "LDA": -4.54}], "agreement": {"margin": 0.05, "all methods": {"on_each_member's_sign": {"agree": 3, "disagree": 0}, "on_each_pair's_order": {"agree": 3, "disagree": 0}}, "r²SCAN against r²SCAN+rVV10": {"on_each_member's_sign": {"agree": 3, "disagree": 0}, "on_each_pair's_order": {"agree": 3, "disagree": 0}, "mean_difference": 0.503, "mean_absolute_difference_as_percent_of_the_mean_size": 14.4, "mean_absolute_difference_in_changes_between_members_as_percent_of_their_mean_size": 32.6}, "PBEsol against r²SCAN+rVV10": {"on_each_member's_sign": {"agree": 3, "disagree": 0}, "on_each_pair's_order": {"agree": 3, "disagree": 0}, "mean_difference": 0.06, "mean_absolute_difference_as_percent_of_the_mean_size": 1.7, "mean_absolute_difference_in_changes_between_members_as_percent_of_their_mean_size": 16.3}, "LDA against r²SCAN+rVV10": {"on_each_member's_sign": {"agree": 3, "disagree": 0}, "on_each_pair's_order": {"agree": 3, "disagree": 0}, "mean_difference": -0.483, "mean_absolute_difference_as_percent_of_the_mean_size": 13.8, "mean_absolute_difference_in_changes_between_members_as_percent_of_their_mean_size": 30.2}}}, {"quantity": "the tetragonal phase's static permittivity normal to the film, with its fourfold axis in the film's plane", "methods_and_checks": ["DFT, for one domain at 0 K, from structures that the learned potential PET-MAD proposed. Each functional has its own relaxations. Against measurements, the static permittivity of stress-free cells in r²SCAN+rVV10 had errors of −31 to +145% (8 values) in HfO2 and its alloys and −11 to +27% (6 values) in ZrO2 and its alloys."], "members": [{"member": "Hf0.5Zr0.5O2", "note": "In r²SCAN+rVV10 and PBEsol the tetragonal cell has distorted with the cell's own period, and only 69% of the Hf and Zr that could have eight bonds keep them. That can halve its permittivity. The other methods are in a less distorted form.", "r²SCAN+rVV10": 52.9, "PBEsol": 57.2, "LDA": 57.2}, {"member": "HfO2", "note": "In every method the tetragonal cell has distorted with the cell's own period, and only 23 to 30% of the Hf and Zr that could have eight bonds keep them. That can halve its permittivity.", "r²SCAN+rVV10": 33.7, "LDA": 36.8}, {"member": "ZrO2", "r²SCAN+rVV10": 61.9, "r²SCAN": 74.0, "PBEsol": 64.8, "LDA": 49.2}], "agreement": {"margin": 0.5, "all methods": {"on_each_member's_sign": {"agree": 3, "disagree": 0}, "on_each_pair's_order": {"agree": 2, "disagree": 1}}, "LDA against r²SCAN+rVV10": {"on_each_member's_sign": {"agree": 3, "disagree": 0}, "on_each_pair's_order": {"agree": 2, "disagree": 1}, "mean_difference": -1.77, "mean_absolute_difference_as_percent_of_the_mean_size": 13.5, "mean_absolute_difference_in_changes_between_members_as_percent_of_their_mean_size": 60.3}, "PBEsol against r²SCAN+rVV10": {"on_each_member's_sign": {"agree": 2, "disagree": 0}, "on_each_pair's_order": {"agree": 1, "disagree": 0}, "mean_difference": 3.6, "mean_absolute_difference_as_percent_of_the_mean_size": 6.3, "mean_absolute_difference_in_changes_between_members_as_percent_of_their_mean_size": 15.6}}}, {"quantity": "the monoclinic phase's static permittivity normal to the film, with its long axis (when stress-free) along the film's normal and its twofold axis in the film's plane", "methods_and_checks": ["DFT, for one domain at 0 K, from structures that the learned potential PET-MAD proposed. Each functional has its own relaxations. Against measurements, the static permittivity of stress-free cells in r²SCAN+rVV10 had errors of −31 to +145% (8 values) in HfO2 and its alloys and −11 to +27% (6 values) in ZrO2 and its alloys."], "members": [{"member": "Hf0.5Zr0.5O2", "r²SCAN+rVV10": 16.3, "r²SCAN": 16.6, "PBEsol": 16.8, "LDA": 15.9}, {"member": "HfO2", "r²SCAN+rVV10": 15.5, "r²SCAN": 15.8, "PBEsol": 16.0, "LDA": 15.2}, {"member": "ZrO2", "r²SCAN+rVV10": 17.3, "r²SCAN": 17.5, "PBEsol": 17.7, "LDA": 16.7}], "agreement": {"margin": 0.2, "all methods": {"on_each_member's_sign": {"agree": 3, "disagree": 0}, "on_each_pair's_order": {"agree": 3, "disagree": 0}}, "r²SCAN against r²SCAN+rVV10": {"on_each_member's_sign": {"agree": 3, "disagree": 0}, "on_each_pair's_order": {"agree": 3, "disagree": 0}, "mean_difference": 0.267, "mean_absolute_difference_as_percent_of_the_mean_size": 1.6, "mean_absolute_difference_in_changes_between_members_as_percent_of_their_mean_size": 5.6}, "PBEsol against r²SCAN+rVV10": {"on_each_member's_sign": {"agree": 3, "disagree": 0}, "on_each_pair's_order": {"agree": 3, "disagree": 0}, "mean_difference": 0.467, "mean_absolute_difference_as_percent_of_the_mean_size": 2.9, "mean_absolute_difference_in_changes_between_members_as_percent_of_their_mean_size": 5.6}, "LDA against r²SCAN+rVV10": {"on_each_member's_sign": {"agree": 3, "disagree": 0}, "on_each_pair's_order": {"agree": 3, "disagree": 0}, "mean_difference": -0.433, "mean_absolute_difference_as_percent_of_the_mean_size": 2.6, "mean_absolute_difference_in_changes_between_members_as_percent_of_their_mean_size": 16.7}}}]}